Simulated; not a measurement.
{"series": "Ions by the loss of L from AgL (L neutral), in the gas", "what_changes": "the ligand L", "about": "These values are gathered from the members' own records, and the series may have further members that aren't given here. A pair of members is compared in the methods that have both. The methods disagree on it if two put it in opposite orders, each by more than any stated margin, and it's otherwise too close to tell if one is within that margin. Signs are counted likewise. A percentage is null where the mean size is within the margin. Agreement between methods doesn't show that they're right.", "quantities": [{"quantity": "the threshold at 0 K of dissociative ionisation, in eV", "methods_and_checks": ["A threshold is the least energy that an electron has to bring for the parts at rest, with no barrier or resonance calculated, and a negative one means that the step gives out energy. Single points in PySCF, in a triple-zeta basis with diffuse functions (quadruple zeta for CCSD(T)), on ωB97X-D3(BJ) structures, with a shared spin–orbit shift and, unless the value is vertical, zero-point energy. A member may never have been made. Each ion has the lowest form that any start reached. Other isomers weren't searched for, and may lie lower. The check that follows covers only the members that are marked as within it. On 16 measured thresholds of dissociative ionisation (of halomethanes, three hydrides and three carbonyls), ωB97M-V is off by a mean of 0.25 eV (2.1%), which passes the limit of 3% that was set beforehand, as do its trends."], "members": [{"member": "e⁻ + Ag(C2H4) → Ag⁺ + C2H4 + 2 e⁻ (L = C2H4, ethylene)", "ωB97M-V": 7.35, "PBE0-D3(BJ)": 7.73, "r²SCAN-D4": 7.97, "B2GP-PLYP-D3(BJ)": 7.67, "CCSD(T)": 7.65}, {"member": "e⁻ + Ag(CO) → Ag⁺ + CO + 2 e⁻ (L = CO, carbonyl)", "ωB97M-V": 7.29, "PBE0-D3(BJ)": 7.74, "r²SCAN-D4": 7.98, "B2GP-PLYP-D3(BJ)": 7.62, "CCSD(T)": 7.57}, {"member": "e⁻ + Ag(N2) → Ag⁺ + N2 + 2 e⁻ (L = N2, dinitrogen)", "note": "Ag(N2) has its N2 only loosely held, 3.4 Å from Ag at the nearest, with no true bond.", "ωB97M-V": 7.26, "PBE0-D3(BJ)": 7.65, "r²SCAN-D4": 7.81, "B2GP-PLYP-D3(BJ)": 7.57, "CCSD(T)": 7.56}, {"member": "e⁻ + Ag(CNMe) → Ag⁺ + CNMe + 2 e⁻ (L = CNMe, methyl isocyanide)", "ωB97M-V": 7.51, "PBE0-D3(BJ)": 7.95, "r²SCAN-D4": 8.25, "B2GP-PLYP-D3(BJ)": 7.85, "CCSD(T)": 7.85}, {"member": "e⁻ + Ag(PF3) → Ag⁺ + PF3 + 2 e⁻ (L = PF3, trifluorophosphine)", "ωB97M-V": 7.31, "PBE0-D3(BJ)": 7.76, "r²SCAN-D4": 8.04, "B2GP-PLYP-D3(BJ)": 7.65, "CCSD(T)": 7.6}, {"member": "e⁻ + Ag(PH3) → Ag⁺ + PH3 + 2 e⁻ (L = PH3, phosphine)", "ωB97M-V": 7.43, "PBE0-D3(BJ)": 7.85, "r²SCAN-D4": 8.11, "B2GP-PLYP-D3(BJ)": 7.77, "CCSD(T)": 7.74}, {"member": "e⁻ + Ag(PMe3) → Ag⁺ + PMe3 + 2 e⁻ (L = PMe3, trimethylphosphine)", "note": "ωB97M-V is 0.35 eV from CCSD(T) for this value, so the main value is unsure.", "ωB97M-V": 7.72, "PBE0-D3(BJ)": 8.17, "r²SCAN-D4": 8.46, "B2GP-PLYP-D3(BJ)": 8.11, "CCSD(T)": 8.08}, {"member": "e⁻ + Ag(NH3) → Ag⁺ + NH3 + 2 e⁻ (L = NH3, ammine)", "ωB97M-V": 7.5, "PBE0-D3(BJ)": 7.87, "r²SCAN-D4": 8.11, "B2GP-PLYP-D3(BJ)": 7.79, "CCSD(T)": 7.79}], "agreement": {"margin": 0.05, "all methods": {"on_each_member's_sign": {"agree": 8, "disagree": 0}, "on_each_pair's_order": {"agree": 21, "disagree": 0, "too_close_to_tell": 7}}, "PBE0-D3(BJ) against ωB97M-V": {"on_each_member's_sign": {"agree": 8, "disagree": 0}, "on_each_pair's_order": {"agree": 21, "disagree": 0, "too_close_to_tell": 7}, "mean_difference": 0.419, "mean_absolute_difference_as_percent_of_the_mean_size": 5.6, "mean_absolute_difference_in_changes_between_members_as_percent_of_their_mean_size": 22.3}, "r²SCAN-D4 against ωB97M-V": {"on_each_member's_sign": {"agree": 8, "disagree": 0}, "on_each_pair's_order": {"agree": 21, "disagree": 0, "too_close_to_tell": 7}, "mean_difference": 0.67, "mean_absolute_difference_as_percent_of_the_mean_size": 9.0, "mean_absolute_difference_in_changes_between_members_as_percent_of_their_mean_size": 46.7}, "B2GP-PLYP-D3(BJ) against ωB97M-V": {"on_each_member's_sign": {"agree": 8, "disagree": 0}, "on_each_pair's_order": {"agree": 21, "disagree": 0, "too_close_to_tell": 7}, "mean_difference": 0.333, "mean_absolute_difference_as_percent_of_the_mean_size": 4.5, "mean_absolute_difference_in_changes_between_members_as_percent_of_their_mean_size": 18.5}, "CCSD(T) against ωB97M-V": {"on_each_member's_sign": {"agree": 8, "disagree": 0}, "on_each_pair's_order": {"agree": 22, "disagree": 0, "too_close_to_tell": 6}, "mean_difference": 0.309, "mean_absolute_difference_as_percent_of_the_mean_size": 4.2, "mean_absolute_difference_in_changes_between_members_as_percent_of_their_mean_size": 17.5}}}, {"quantity": "the threshold at 0 K of dissociative attachment, with the electron on what remains, in eV", "methods_and_checks": ["A threshold is the least energy that an electron has to bring for the parts at rest, with no barrier or resonance calculated, and a negative one means that the step gives out energy. Single points in PySCF, in a triple-zeta basis with diffuse functions (quadruple zeta for CCSD(T)), on ωB97X-D3(BJ) structures, with a shared spin–orbit shift and, unless the value is vertical, zero-point energy. A member may never have been made. Each ion has the lowest form that any start reached. Other isomers weren't searched for, and may lie lower. Thresholds of attachment aren't checked against measurements."], "members": [{"member": "e⁻ + Ag(C2H4) → Ag⁻ + C2H4 (L = C2H4, ethylene)", "ωB97M-V": -1.0, "PBE0-D3(BJ)": -1.02, "r²SCAN-D4": -1.04, "B2GP-PLYP-D3(BJ)": -1.03, "CCSD(T)": -1.19}, {"member": "e⁻ + Ag(CO) → Ag⁻ + CO (L = CO, carbonyl)", "ωB97M-V": -1.06, "PBE0-D3(BJ)": -1.01, "r²SCAN-D4": -1.03, "B2GP-PLYP-D3(BJ)": -1.09, "CCSD(T)": -1.26}, {"member": "e⁻ + Ag(N2) → Ag⁻ + N2 (L = N2, dinitrogen)", "note": "Ag(N2) has its N2 only loosely held, 3.4 Å from Ag at the nearest, with no true bond.", "ωB97M-V": -1.09, "PBE0-D3(BJ)": -1.1, "r²SCAN-D4": -1.2, "B2GP-PLYP-D3(BJ)": -1.13, "CCSD(T)": -1.27}, {"member": "e⁻ + Ag(CNMe) → Ag⁻ + CNMe (L = CNMe, methyl isocyanide)", "ωB97M-V": -0.84, "PBE0-D3(BJ)": -0.81, "r²SCAN-D4": -0.76, "B2GP-PLYP-D3(BJ)": -0.86, "CCSD(T)": -0.99}, {"member": "e⁻ + Ag(PF3) → Ag⁻ + PF3 (L = PF3, trifluorophosphine)", "ωB97M-V": -1.04, "PBE0-D3(BJ)": -0.99, "r²SCAN-D4": -0.97, "B2GP-PLYP-D3(BJ)": -1.05, "CCSD(T)": -1.23}, {"member": "e⁻ + Ag(PH3) → Ag⁻ + PH3 (L = PH3, phosphine)", "ωB97M-V": -0.92, "PBE0-D3(BJ)": -0.9, "r²SCAN-D4": -0.9, "B2GP-PLYP-D3(BJ)": -0.93, "CCSD(T)": -1.1}, {"member": "e⁻ + Ag(PMe3) → Ag⁻ + PMe3 (L = PMe3, trimethylphosphine)", "ωB97M-V": -0.63, "PBE0-D3(BJ)": -0.58, "r²SCAN-D4": -0.56, "B2GP-PLYP-D3(BJ)": -0.6, "CCSD(T)": -0.76}, {"member": "e⁻ + Ag(NH3) → Ag⁻ + NH3 (L = NH3, ammine)", "ωB97M-V": -0.85, "PBE0-D3(BJ)": -0.88, "r²SCAN-D4": -0.9, "B2GP-PLYP-D3(BJ)": -0.92, "CCSD(T)": -1.05}], "agreement": {"margin": 0.05, "all methods": {"on_each_member's_sign": {"agree": 8, "disagree": 0}, "on_each_pair's_order": {"agree": 21, "disagree": 0, "too_close_to_tell": 7}}, "PBE0-D3(BJ) against ωB97M-V": {"on_each_member's_sign": {"agree": 8, "disagree": 0}, "on_each_pair's_order": {"agree": 21, "disagree": 0, "too_close_to_tell": 7}, "mean_difference": 0.0175, "mean_absolute_difference_as_percent_of_the_mean_size": 3.5, "mean_absolute_difference_in_changes_between_members_as_percent_of_their_mean_size": 22.1}, "r²SCAN-D4 against ωB97M-V": {"on_each_member's_sign": {"agree": 8, "disagree": 0}, "on_each_pair's_order": {"agree": 21, "disagree": 0, "too_close_to_tell": 7}, "mean_difference": 0.00875, "mean_absolute_difference_as_percent_of_the_mean_size": 6.3, "mean_absolute_difference_in_changes_between_members_as_percent_of_their_mean_size": 45.7}, "B2GP-PLYP-D3(BJ) against ωB97M-V": {"on_each_member's_sign": {"agree": 8, "disagree": 0}, "on_each_pair's_order": {"agree": 22, "disagree": 0, "too_close_to_tell": 6}, "mean_difference": -0.0225, "mean_absolute_difference_as_percent_of_the_mean_size": 3.2, "mean_absolute_difference_in_changes_between_members_as_percent_of_their_mean_size": 18.5}, "CCSD(T) against ωB97M-V": {"on_each_member's_sign": {"agree": 8, "disagree": 0}, "on_each_pair's_order": {"agree": 22, "disagree": 0, "too_close_to_tell": 6}, "mean_difference": -0.177, "mean_absolute_difference_as_percent_of_the_mean_size": 19.1, "mean_absolute_difference_in_changes_between_members_as_percent_of_their_mean_size": 15.7}}}, {"quantity": "the threshold at 0 K of dissociative attachment, with the electron on what is lost, in eV", "methods_and_checks": ["A threshold is the least energy that an electron has to bring for the parts at rest, with no barrier or resonance calculated, and a negative one means that the step gives out energy. Single points in PySCF, in a triple-zeta basis with diffuse functions (quadruple zeta for CCSD(T)), on ωB97X-D3(BJ) structures, with a shared spin–orbit shift and, unless the value is vertical, zero-point energy. A member may never have been made. Each ion has the lowest form that any start reached. Other isomers weren't searched for, and may lie lower. Thresholds of attachment aren't checked against measurements."], "members": [{"member": "e⁻ + Ag(CNMe) → Ag + CNMe⁻ (as loosely held pieces) (L = CNMe, methyl isocyanide)", "note": "CNMe⁻ has 1 stretched or broken N–C bond (3.40 Å). Without the long bond, its pieces are CN (Hirshfeld charge -0.92) and CH3 (Hirshfeld charge -0.08). So this value isn't comparable with an intact ion's.", "ωB97M-V": 0.47, "PBE0-D3(BJ)": 0.63, "r²SCAN-D4": 0.56, "B2GP-PLYP-D3(BJ)": 0.47, "CCSD(T)": 0.45}, {"member": "e⁻ + Ag(PF3) → Ag + PF3⁻ (L = PF3, trifluorophosphine)", "ωB97M-V": 0.4, "PBE0-D3(BJ)": 0.33, "r²SCAN-D4": 0.42, "B2GP-PLYP-D3(BJ)": 0.44, "CCSD(T)": 0.49}], "agreement": {"margin": 0.05, "all methods": {"on_each_member's_sign": {"agree": 2, "disagree": 0}, "on_each_pair's_order": {"agree": 0, "disagree": 0, "too_close_to_tell": 1}}, "PBE0-D3(BJ) against ωB97M-V": {"on_each_member's_sign": {"agree": 2, "disagree": 0}, "on_each_pair's_order": {"agree": 1, "disagree": 0}, "mean_difference": 0.045, "mean_absolute_difference_as_percent_of_the_mean_size": 26.4, "mean_absolute_difference_in_changes_between_members_as_percent_of_their_mean_size": 328.6}, "r²SCAN-D4 against ωB97M-V": {"on_each_member's_sign": {"agree": 2, "disagree": 0}, "on_each_pair's_order": {"agree": 1, "disagree": 0}, "mean_difference": 0.055, "mean_absolute_difference_as_percent_of_the_mean_size": 12.6, "mean_absolute_difference_in_changes_between_members_as_percent_of_their_mean_size": 100.0}, "B2GP-PLYP-D3(BJ) against ωB97M-V": {"on_each_member's_sign": {"agree": 2, "disagree": 0}, "on_each_pair's_order": {"agree": 0, "disagree": 0, "too_close_to_tell": 1}, "mean_difference": 0.02, "mean_absolute_difference_as_percent_of_the_mean_size": 4.6, "mean_absolute_difference_in_changes_between_members_as_percent_of_their_mean_size": 57.1}, "CCSD(T) against ωB97M-V": {"on_each_member's_sign": {"agree": 2, "disagree": 0}, "on_each_pair's_order": {"agree": 0, "disagree": 0, "too_close_to_tell": 1}, "mean_difference": 0.035, "mean_absolute_difference_as_percent_of_the_mean_size": 12.6, "mean_absolute_difference_in_changes_between_members_as_percent_of_their_mean_size": 157.1}}}]}